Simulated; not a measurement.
{"formula": "Er3Al5O12", "space_group": "Ia-3d", "property": "relaxed structure and ground state", "method": {"name": "LDA", "program": "our DFT code", "in_general": "The crystal is relaxed with density functional theory in our DFT code, a plane-wave PAW code, using LDA, the local density approximation, with spin. DFT starts from a learned potential's guess (PET-MAD or PET-OMat) where that lies near the starting structure, and from the starting structure too where the guess goes far. A few collinear magnetic orders are tried wherever a moment survives, and the relaxation keeps the starting symmetry unless such an order lowers it. All this is at 0 K, for perfectly ordered crystals, without zero-point energy, spin–orbit coupling, a Hubbard U or long-range dispersion forces.", "caveats": ["Holding 4f in the core can leave false steps in formation energy against La and Lu, which keep it in the valence. We haven't measured them in LDA. A frozen 4f shell overstates the lanthanides' contraction. In our r²SCAN tests against measured cells, insulators' volumes were typically 2% too large with Pr or Nd and 1 to 2% too small with Dy to Tm, against 0.5% too large with Y, La or Lu.", "Its PAW files were made for PBE, and in tests two programs' LDA formation energies typically differed by 0.01 eV per atom, and by 0.02 in oxides.", "Our PAW files hold the 4f electrons of Er in the core, as those of a trivalent ion, so its 4f moments and levels are left out unless a method treats that shell by name."]}, "notes": ["Er is calculated as trivalent, with its 4f electrons held in the core, so their moment and levels are left out. Its PAW file is pslibrary's, regenerated by Quantum ESPRESSO 7.5's atomic code with an added f projector that was set by agreement with VASP.", "Holding 4f in the core can leave false steps in formation energy against La and Lu, which keep it in the valence. We haven't measured them in LDA. A frozen 4f shell overstates the lanthanides' contraction. In our r²SCAN tests against measured cells, insulators' volumes were typically 2% too large with Pr or Nd and 1 to 2% too small with Dy to Tm, against 0.5% too large with Y, La or Lu."], "structure": {"cell": {"a": 11.805}, "sites": [["Er", "24c", 0.125, 0, 0.25], ["Al", "16a", 0, 0, 0], ["Al", "24d", 0.375, 0, 0.25], ["O", "96h", 0.0297, 0.0529, 0.6492]], "relaxed_in": "LDA", "starting_structure": "a measured one from the Crystallography Open Database", "before_relaxation": {"space_group": "Ia-3d", "cell": {"a": 11.983}, "sites": [["Er", "24c", 0.125, 0, 0.25], ["Al", "16a", 0, 0, 0], ["Al", "24d", 0.375, 0, 0.25], ["O", "96h", 0.0303, 0.051, 0.649]]}}, "values": {"volume_Å3_per_atom": 10.28, "density_g_per_cm3": 6.69, "formation_energy_eV_per_atom": -3.681, "band_gap_eV": 4.64, "least_direct_gap_eV": 4.64, "magnetic_order_without_4f_moments": "none"}, "measured": ["Measured at 295 K: a = 11.983 Å (Dobrzycki et al., Inorganic Chemistry, 2004; COD 4312132). The relaxed volume is 4.4% smaller. In the measured cell, the relaxed fractional coordinates put every atom within 0.03 Å of its measured place."], "notes_on_the_results": {"notes": ["Relaxed Er₃Al₅O₁₂: space group Ia-3d, 80 atoms in the primitive cell, 10.28 Å³ per atom, 6.69 g/cm³", "Neighbours: Er has 8 O (4 at 2.27 and 4 at 2.37 Å). Al1 has 6 O at 1.90 Å [AlO₆ octahedron, angles 86 to 94°]. Al2 has 4 O at 1.75 Å [AlO₄ tetrahedron, angles 100 to 114°]. O has 2 Al at 1.75 and 1.90 Å (129° apart) and 2 Er at 2.27 and 2.37 Å. The shortest Er–Al distance is 2.95 Å, Al–Al 3.30 Å and Er–Er 3.61 Å.", "Formation energy: −3.681 eV per atom, from hcp Er (space group P6_3/mmc), fcc Al (space group Fm-3m) and O₂ molecules.", "Magnetism: no moments survive from a start with parallel spins. Er's 4f moment is left out, since its 4f electrons are held in the core.", "Band gap (LDA): 4.64 eV, direct, at Γ."]}, "run_times": {"this_calculation": ["The learned potential PET-OMat, first guess at the structure, which DFT may not use (80 atoms): 11 s on 4 vCPUs (Intel Xeon).", "Our DFT code, LDA single point, 2 runs (80 atoms): 15 s (4×4×4 k-mesh) and 21 s (3×3×3 k-mesh, spin-polarised) on 16 vCPUs.", "Our DFT code, LDA relaxation (80 atoms, 3×3×3 k-mesh, 5 steps): 29 s on 16 vCPUs (AMD EPYC).", "Our DFT code, LDA single point with band energies, 3 runs (80 atoms, 3×3×3 k-mesh): from 16 s to 19 s (both of those: bands at 8 k-points) on 16 vCPUs, summing to 53 s.", "Together these used 32 vCPU-minutes."]}}